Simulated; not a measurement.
{"formula": "SrPdRhO6", "space_group": "P312", "property": "magnetic ground state among collinear orders", "method": {"name": "r²SCAN", "program": "dft", "known_error": "On insulators without a U in our tests, it told rightly whether a magnet has a net moment or is an antiferromagnet in 124 of 135, missed measured ordered moments by 0.4 μB on average, and gave an order to 9 of 22 that really have none. Its competing phases and elements may have used any of our builds. Put on one zero, their energies agreed within 0.13 meV per atom in nine of ten, but about one magnetic run in fifty ended in another state."}, "notes": ["The moments are spins alone, and a site's is that within a sphere whose radius is about 0.4 of its atom's shortest bond. That holds only a third to three quarters of a 4d or 5d ion's spin."], "caution": "Some of these results are doubtful; see the notes after them.", "values": {"magnetic_order": "antiferromagnetic", "kind_of_order_is_decided_in_this_method": true, "net_moment_μB_per_formula_unit": 0.0, "site_moments_μB": {"Pd": [0.12, -0.12], "Rh": [1.07, -1.07], "O": [0.22, -0.22]}, "list_of_orders": [{"order": "the ground state's order (spins opposed in none of the Rh–Rh pairs at 5.17 Å and all at 5.37 Å)", "energy_meV_per_magnetic_atom": -5.1}, {"order": "parallel spins", "energy_meV_per_magnetic_atom": 0}, {"order": "spins opposed in 2/3 of the Rh–Rh pairs at 5.17 Å and half at 5.37 Å", "energy_meV_per_magnetic_atom": 9.4}, {"order": "spins opposed in 2/3 of the Rh–Rh pairs at 5.17 Å and none at 5.37 Å", "energy_meV_per_magnetic_atom": 9.8}]}, "structure": {"cell": {"a": 5.173, "c": 5.366}, "sites": [["Sr", "1a", 0, 0, 0], ["Pd", "1d", "1/3", "2/3", 0.5], ["Rh", "1f", "2/3", "1/3", 0.5], ["O", "6l", 0.3755, 0.0073, 0.6998]], "relaxed_in": "r²SCAN", "starting_structure": "a calculated one from the Alexandria database"}, "ground_state": {"method": "r²SCAN", "program": "dft", "energy_above_hull_meV_per_atom": 72}, "notes_on_the_results": {"notes": ["By their coarse meshes of k-points, the list's energies can be several meV off.", "Spins are parallel out to 5.17 Å, and opposed in all of the Rh–Rh pairs at 5.37 Å and in all at 7.45 Å. The spins form alternating (001) layers, 5.4 Å apart.", "This is the lowest state found from ten collinear starts. The list's distances and energies, per Rh, are from rougher runs with fewer k-points, on the structure relaxed from parallel spins. With the full k-points, and relaxed only where that promised a gain, this state lies 5.0 meV per Rh below parallel spins. Relaxing this order promised next to no gain, so its structure is the one to which the parallel start relaxed. The list leaves out further states, from +10.4 up. In the list, the state at 0 is a metal.", "Without a U, the gap in r²SCAN of a compound with moments on an open d shell can be several times too narrow.", "The ground state leaves out spin–orbit coupling, which is strong on Rh, and can change or remove the moments, and with them the order and any gap."]}}